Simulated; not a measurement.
{"formula": "TaRhPt3", "space_group": "C2/c", "property": "Bader charges", "method": {"name": "r²SCAN, with Bader's analysis of the density", "program": "our DFT code", "known_error": "In our tests on over 100 crystals, our DFT code's and VASP's mean charges of an element differed by 0.01 e in the median, and by about 0.3 e at most, in perchlorates, where our DFT code's match a calculation with all the electrons."}, "notes": ["Sites are numbered by element in the order of the structure's list, and are given only where an element's atoms differ by 0.05 e or more.", "A Bader charge is not an oxidation state: in a salt it's usually smaller, and in an alloy it also counts how the atoms share the space.", "Our own script averages the atoms' charges, and gives any maximum of the density on a bond between two like atoms of a non-metal or metalloid to those atoms.", "Electrons between the atoms, as in an electride, count as an atom's unless the density has a maximum there.", "The values leave out spin–orbit coupling."], "values": {"mean_charges_e": {"Ta": 1.78, "Rh": -0.16, "Pt": -0.54}, "charges_of_unlike_sites_e": {"Pt1": -0.39, "Pt2": -0.7, "Pt3": -0.53}, "mean_basin_volumes_Å3": {"Ta": 11.8, "Rh": 14.5, "Pt": 16.7}}, "structure": {"cell": {"a": 4.839, "b": 13.956, "c": 4.816, "beta": 110.33}, "sites": [["Ta", "4e", 0, 0.1511, 0.25], ["Rh", "4e", 0, 0.3481, 0.25], ["Pt", "4e", 0, 0.5522, 0.25], ["Pt", "4e", 0, 0.7476, 0.25], ["Pt", "4e", 0, 0.9466, 0.25]], "relaxed_in": "r²SCAN", "starting_structure": "a calculated one from the Alexandria database"}, "ground_state": {"method": "r²SCAN", "program": "our DFT code", "energy_above_hull_meV_per_atom": 57, "magnetic_order": "none"}, "run_times": {"this_property": ["Our DFT code, r²SCAN single point with Bader charges (10 atoms, 600 k-points): 13 s on 16 vCPUs (AMD EPYC)."]}}